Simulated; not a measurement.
{"formula": "BaCu2GeS4", "space_group": "P3_121", "property": "the band gap in the modified Becke–Johnson potential, a semilocal stand-in for a hybrid", "method": {"name": "the mBJ potential, starting from the crystal as relaxed in r²SCAN", "program": "VASP 6.6.1", "run_in": "mBJ", "in_general": "Tran and Blaha's potential (2009) is made for gaps. It is self-consistent on the ground state's structure and magnetic order, without spin–orbit coupling. In our tests against measured gaps, it erred by 0.2 eV without bias for 29 common s–p semiconductors, where r²SCAN was 0.55 too low. mBJ averaged 0.7 too low for wide-gap insulators, 0.4 for empty d shells and 1.3 for copper(I). Open d shells can be far off. VASP gives the potential and its levels, and our own scripts find the band edges.", "caveats": ["The authors of mBJ fitted its two parameters to the measured band gaps of 23 solids, and this crystal may have been among them."]}, "structure": {"cell": {"a": 6.229, "c": 15.446}, "sites": [["Ba", "3a", 0.4318, 0, "1/3"], ["Cu", "6c", 0.0684, 0.4218, 0.4221], ["Ge", "3b", 0.2886, 0, "5/6"], ["S", "6c", 0.0461, 0.5306, 0.0528], ["S", "6c", 0.0944, 0.7632, 0.498]], "relaxed_in": "r²SCAN", "starting_structure": "a measured one from the Crystallography Open Database"}, "values": {"band_gap_in_mBJ_in_eV": 1.71, "excess_of_the_least_direct_gap_over_the_band_gap_in_mBJ_in_eV": 0.12}, "notes_on_the_results": {"notes": ["Band gap in mBJ, by VASP, on the structure that r²SCAN gave: 1.71 eV, indirect, from a point near k = (0, 0, 0.19) to K. The least direct gap is 1.84 eV, at Γ. Here k is in the reciprocal axes of the conventional cell.", "The potential's strength c, which follows from the cell's mean of |∇ρ|/ρ, is 1.26. Becke and Johnson's own potential has c = 1.", "Band gap in r²SCAN itself, by our DFT code in the ground state: 1.46 eV, direct, at Γ."], "on_the_method": {"caveats": ["It was published in P3₁, but has P3₁21 within 0.1 Å."]}}, "run_times": {"this_calculation": ["VASP, mBJ ground state and band-edge search (24 atoms, 36 k-points): 24 min on 16 vCPUs (Intel Xeon)."]}}